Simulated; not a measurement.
{"formula": "PrCuGa3", "space_group": "I4mm", "property": "barrier to an atom's migration", "of": {"atom": "Ga", "mechanism": "vacancy", "path": "the easiest"}, "method": {"name": "r²SCAN in a supercell, on paths from nudged elastic bands in the learned potential PET-OMat", "program": "Our DFT code, with UPET 0.3.1 and ASE 3.30 for the paths", "known_error": "For vacancies in eight pure metals in our tests, plain r²SCAN missed measured barriers by 0.12 eV on average."}, "notes": ["The barrier is the least energy, above the lowest form of one isolated vacancy, at which the hops that were found join into an endless path. The energy to make the vacancy, its binding to other defects, and zero-point motion are left out.", "The supercell has 45 atoms and repeats every 10.4 Å, with the crystal's lattice held. The vacancy is neutral, since the crystal is a metal.", "The potential's own figures and the size corrections come from structures that the learned potential PET-OMat relaxed and DFT didn't. The potential was trained on PBE.", "Each energy has its own size correction, for the strain between the defect and its periodic copies, which the potential finds in a cell of 270 atoms.", "An element's sites are numbered in the order in which the structure lists them.", "The search follows a limited number of forms and hops, and can miss a lower path.", "Fixed settings of the search for hops, unless a run says otherwise: BFGS relaxes the defect's forms to 0.015 eV/Å or for 150 steps, whichever comes first. Each hop is first relaxed halfway along, in up to 5 of the roomiest ways past the atoms in between. Only hops that may bear on a barrier, and a few more, get a band, by one of those ways. Another way gets one only if its middle lies below that band's top, so a lower way can be missed. A band starts with 5 to 9 images between its ends, and has springs of 1 eV/Å² and the improved tangent. FIRE moves it to 0.3 eV/Å or for 25 steps, and then, with its top image climbing and looser limits for the others, to 0.04 eV/Å or for 80 steps. A band that passes a resting place is split there. A top image that hasn't settled is then moved on its own, by BFGS. A hop is given up if its ends relax to other places, if over 0.12 eV/Å is left on its top image, or if an atom jumps over 2.2 Å between images. In a larger cell BFGS relaxes each form and saddle to 0.01 eV/Å or for 110 steps, with a saddle kept from moving along its unstable mode, or along its band if none is found. It counts as lost there if its fastest atom's distance to one of its 4 nearest neighbours changes by over 0.3 Å. Any band still running 120 minutes into the search is stopped, and so is any relaxation at 180 minutes.", "Fixed settings of the denser bands in PET-OMat: up to 12 hops that still have no saddle, and may decide the easiest path or the barrier that was asked for, get such bands from two starts, and keep the lower. Those have 7 to 35 images between their ends, whatever number the run has set, and springs of 5 eV/Å². FIRE moves them whole for up to 250 steps, and only then do their top images climb, by BFGS. They are given up 220 minutes into the search, and in this potential the search's other two limits on time are 180 minutes longer than usual.", "Fixed settings of DFT's correction of a hop: it takes up to 10 quasi-Newton steps, which start from the potential's force constants and move no atom over 0.2 Å. They end once the next is predicted to change the energy by under 0.02 eV, or 0.06 after the last that is allowed, and that change is added. A saddle whose first forces reach 0.15 eV/Å (rms) is also tested by a step off it, if any step is left.", "The remaining notes are on the crystal's structure and ground state.", "Pr is calculated as trivalent, with its 4f electrons held in the core, so their moment and levels are left out. Its PAW file is pslibrary's, regenerated with an added f projector that was set by agreement with VASP."], "caution": "Some of these results are doubtful; see the notes after them.", "values": {"barrier_eV": 0.47, "path_crosses_the_crystal": "in the ab plane", "hops_calculated_in_DFT": [{"between": "Ga2 and Ga1", "length_Å": 2.66, "direction": "in the ac plane", "saddle_above_the_lowest_form_eV": 0.47}], "energy_above_the_lowest_form_eV": {"Ga2": 0.0, "Ga1": 0.1}, "neighbours_of_the_moving_atom": {"at_the_limiting_saddle": "2 Ga at 2.55 Å, 3 Cu at 3.01 to 3.20 Å and 3 Pr at 3.04 to 3.49 Å", "nearest_other_atom_there": "Ga at 3.09 Å", "nearest_Ga_there_had_they_not_moved": "2.50 Å", "nearest_Ga_when_it_is_on_its_lattice_site": "4 at 2.66 Å"}, "size_correction_in_the_barrier_eV": -0.06, "by_the_learned_potential_alone": {"barrier_eV": 0.3, "energies_along_the_limiting_hop_without_size_correction_eV": [0.09, 0.17, 0.29, 0.35, 0.24, 0.08, 0.0], "limiting_hop_bows_by_Å": 0.0}}, "structure": {"cell": {"a": 4.23, "c": 10.39}, "sites": [["Pr", "2a", 0, 0, 0], ["Cu", "2a", 0, 0, 0.3638], ["Ga", "2a", 0, 0, 0.5934], ["Ga", "4b", 0, 0.5, 0.2487]], "relaxed_in": "r²SCAN", "starting_structure": "a measured one from the Crystallography Open Database"}, "ground_state": {"method": "r²SCAN", "program": "our DFT code", "energy_above_hull_meV_per_atom": 0, "magnetic_order_without_4f_moments": "none"}, "notes_on_the_results": {"notes": ["As the potential relaxes it, without DFT, the vacancy is lowest at Ga1. It is 0.09 eV higher at Ga2.", "The potential's figures are counted from its own lowest form, which it puts 0.09 eV below the one that is lowest in r²SCAN.", "For the other form, DFT's energy is that of a structure which the potential relaxed and DFT didn't, since DFT's forces on it were already small. Only hops between Ga's own sites were tried, though in an alloy a path through another element's may be lower.", "On the potential's vacancy and saddle, r²SCAN found forces of 0.07 eV/Å (rms). Relaxing them in r²SCAN moved atoms by up to 0.19 Å. That took 1 step for the vacancy and 1 step for the saddle.", "Of 9 candidate hops, the potential has a finished band for 6. With no correction for the cell's size, it has the limiting hop's top at 0.35 eV. The lowest hops that this calculation left to the potential are one from Ga2 to Ga2, of 2.99 Å along ⟨110⟩, with its top at 1.12 eV; one from Ga2 to Ga1, of 4.16 Å in the bc plane, at 2.74 eV; one from Ga1 to Ga1, of 4.23 Å along a, at 3.14 eV. Those with no finished band include one from Ga2 to Ga1, of 5.93 Å, whose roughly relaxed middle lies at 2.99 eV.", "No barrier is given for all three directions, since in the learned potential PET-OMat an atom of Cu leaves its own site and fills the vacancy, which is then no longer one of Ga.", "To the potential this lattice is squeezed, with a mean pressure of 2.1 GPa, which can shift its own values.", "In the supercell the potential has 0.35 eV for the saddle that limits its own easiest path, and on the same structures, with no atom moved, a second potential, MACE-MPA-0, has 0.38 eV.", "The remaining notes are on the crystal's structure and ground state.", "Learned potentials relaxed some other structures of this formula and put them higher, and DFT didn't calculate them, so one may still be lower."]}, "run_times": {"this_property": ["The learned potential PET-OMat, relaxations and nudged elastic bands for a vacancy's hops, then single points of the smaller cell in MACE-MPA-0 (44 atoms, at least 6 paths, minima and saddles relaxed again with 269 atoms): 8.7 min on 16 vCPUs (AMD EPYC).", "The learned potential PET-OMat, finite-difference Hessian to precondition DFT's steps, 3 runs (44 atoms): 23 to 28 s each on 4 vCPUs (AMD EPYC), summing to 78 s.", "Our DFT code, r²SCAN single point, 5 runs (44 atoms, 4×4×4 k-mesh): 39 to 76 s each on 16 vCPUs (AMD EPYC), summing to 4.4 min.", "Together these used 3.6 vCPU-hours."]}}